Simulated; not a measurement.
{"formula": "Pd2PtAu6", "space_group": "C2/m", "property": "Bader charges", "method": {"name": "r²SCAN, with Bader's analysis of the density", "program": "our DFT code", "known_error": "In our tests on over 100 crystals, our DFT code's and VASP's mean charges of an element differed by 0.01 e in the median, and by about 0.3 e at most, in perchlorates, where our DFT code's match a calculation with all the electrons."}, "notes": ["Sites are numbered by element in the order of the structure's list, and are given only where an element's atoms differ by 0.05 e or more.", "A Bader charge is not an oxidation state: in a salt it's usually smaller, and in an alloy it also counts how the atoms share the space.", "Our own script averages the atoms' charges, and gives any maximum of the density on a bond between two like atoms of a non-metal or metalloid to those atoms.", "Electrons between the atoms, as in an electride, count as an atom's unless the density has a maximum there.", "The values leave out spin–orbit coupling."], "values": {"mean_charges_e": {"Pd": 0.07, "Pt": -0.08, "Au": -0.01}, "charges_of_unlike_sites_e": {"Au1": -0.04, "Au2": 0.01, "Au3": 0.0}, "mean_basin_volumes_Å3": {"Pd": 15.5, "Pt": 17.3, "Au": 17.2}}, "structure": {"cell": {"a": 7.532, "b": 4.833, "c": 8.42, "beta": 99.22}, "sites": [["Pd", "4i", 0.3332, 0, 0.5561], ["Pt", "2a", 0, 0, 0], ["Au", "4i", 0.0009, 0, 0.3366], ["Au", "4i", 0.3331, 0, 0.8894], ["Au", "4i", 0.3331, 0, 0.227]], "relaxed_in": "r²SCAN", "starting_structure": "a calculated one from the Alexandria database"}, "ground_state": {"method": "r²SCAN", "program": "our DFT code", "energy_above_hull_meV_per_atom": 61, "magnetic_order": "none"}, "run_times": {"this_property": ["Our DFT code, r²SCAN single point with Bader charges (9 atoms, 605 k-points): 18 s on 16 vCPUs (Intel Xeon)."]}}